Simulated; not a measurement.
{"formula": "Al2BiSb", "space_group": "I-42d", "property": "phonon spectrum", "method": {"name": "harmonic phonons by finite displacements in r²SCAN+rVV10", "program": "The DFT code for the forces and phonopy 4.13 for the interpolation, with our own scripts for the force constants and sums", "known_error": "In our tests of r²SCAN on insulators without moments, the highest optical frequency at Γ, without any longitudinal shift, was typically 1.3% from the measured one (91 crystals) and the entropy at 298 K 1.2% (62), with nine in ten within about 6 and 4%, but one soft polar mode was 30% too low."}, "notes": ["The force constants are from frozen waves at 4 distinct wavevectors, on a superlattice that is at least 12 Å across.", "The LO–TO splitting is from Born charges and ε∞ found by perturbation theory with r²SCAN.", "The sums over the modes are given whether or not the crystal survives to each temperature, and leave out anharmonicity and thermal expansion.", "An instability between the calculated wavevectors could be missed, as could a weak one to a uniform strain.", "The Debye temperature is that of a Debye spectrum with the same mean frequency, and can lie far from the usual one, which rests on the sound waves.", "The dispersion's lines are in the reciprocal axes of the conventional cell, and run from Γ up to the wave that doubles the primitive cell. A point with * is interpolated, which is least sure for the lowest branches, and can make a real mode imaginary. At ζ = 0 the longitudinal modes have their shift for that direction.", "Wavevectors q are in the reciprocal axes of the conventional cell.", "The vibrations are calculated without spin–orbit coupling, which can shift them with such heavy atoms.", "The remaining notes are on the crystal's structure and ground state.", "The ground state's two gaps alone don't show whether spin–orbit coupling has inverted the bands.", "Without spin–orbit coupling, the gap in r²SCAN+rVV10 of a compound of Pb, Bi or Po can be far wider than the real one, as it is in PbTe and Bi₂Te₃.", "With spin–orbit coupling a gap in r²SCAN+rVV10 is usually too narrow, unless the bands are inverted, so it needn't be nearer the real one than the gap without."], "structure": {"cell": {"a": 6.247, "c": 12.489}, "sites": [["Al", "8d", 0.2591, 0.25, 0.125], ["Bi", "4a", 0, 0, 0], ["Sb", "4b", 0, 0, 0.5]], "relaxed_in": "r²SCAN+rVV10", "starting_structure": "a calculated one from the Alexandria database"}, "values": {"has_imaginary_modes": false, "highest_frequency_cm-1": 337, "optical_frequencies_at_gamma_cm-1": [52, 52, 74, 78, 80, 80, 121, 121, 137, 267, 267, 283, 285, 285, 289, 289, 290, 306, 306, 309, 335], "frequencies_at_zone_boundary_cm-1": {"q = (1/2, 1/2, 0)": [41, 41, 41, 41, 52, 52, 77, 77, 110, 110, 133, 133, 278, 278, 286, 286, 288, 288, 299, 299, 306, 306, 320, 320], "q = (0, 0, 1)": [45, 45, 49, 49, 53, 53, 62, 62, 98, 98, 134, 134, 267, 267, 276, 276, 284, 284, 294, 294, 324, 324, 337, 337], "q = (1/2, 0, 1/2)": [47, 53, 57, 60, 63, 68, 81, 83, 93, 107, 119, 124, 272, 273, 276, 279, 289, 291, 293, 293, 300, 302, 312, 315]}, "dispersion_cm-1": {"(ζ, 0, 0)": {"ζ = 0": [0, 0, 0, 52, 52, 74, 78, 80, 80, 121, 121, 137, 267, 268, 283, 285, 286, 289, 289, 290, 306, 309, 320, 335], "ζ = 1/4*": [28, 33, 46, 58, 59, 68, 70, 81, 85, 119, 119, 132, 267, 267, 280, 284, 284, 289, 294, 295, 302, 306, 320, 321], "ζ = 1/2*": [47, 49, 54, 58, 68, 72, 76, 83, 93, 113, 114, 123, 271, 273, 275, 283, 287, 291, 295, 298, 298, 299, 308, 320], "ζ = 3/4*": [47, 51, 53, 56, 58, 63, 68, 71, 100, 102, 125, 129, 268, 270, 274, 278, 285, 292, 294, 298, 311, 312, 324, 329], "ζ = 1": [45, 45, 49, 49, 53, 53, 62, 62, 98, 98, 134, 134, 267, 267, 276, 276, 284, 284, 294, 294, 324, 324, 337, 337]}, "(ζ, ζ, 0)": {"ζ = 0": [0, 0, 0, 52, 52, 74, 78, 80, 80, 121, 121, 137, 267, 268, 283, 285, 286, 289, 289, 290, 306, 309, 320, 335], "ζ = 1/8*": [17, 23, 36, 53, 59, 69, 71, 81, 83, 120, 121, 134, 266, 268, 282, 282, 286, 290, 293, 293, 305, 307, 319, 328], "ζ = 1/4*": [32, 44, 50, 56, 60, 67, 67, 83, 83, 119, 124, 130, 267, 272, 280, 283, 286, 293, 295, 300, 303, 306, 315, 317], "ζ = 3/8*": [42, 44, 47, 51, 52, 57, 68, 83, 98, 116, 130, 131, 273, 276, 282, 287, 287, 292, 298, 302, 302, 308, 316, 317], "ζ = 1/2": [41, 41, 41, 41, 52, 52, 77, 77, 110, 110, 133, 133, 278, 278, 286, 286, 288, 288, 299, 299, 306, 306, 320, 320]}, "(0, 0, ζ)": {"ζ = 0": [0, 0, 0, 52, 52, 74, 78, 80, 80, 121, 121, 137, 267, 267, 285, 285, 286, 289, 289, 290, 306, 306, 322, 335], "ζ = 1/4*": [14, 14, 26, 53, 53, 71, 75, 76, 76, 123, 123, 135, 267, 267, 277, 282, 285, 285, 301, 303, 304, 304, 323, 335], "ζ = 1/2*": [28, 28, 48, 53, 53, 65, 69, 70, 70, 127, 128, 128, 267, 267, 274, 279, 284, 284, 300, 300, 314, 316, 327, 334], "ζ = 3/4*": [39, 39, 51, 51, 54, 57, 64, 64, 79, 114, 132, 132, 267, 267, 274, 278, 284, 284, 296, 296, 321, 324, 334, 334], "ζ = 1": [45, 45, 49, 49, 53, 53, 62, 62, 98, 98, 134, 134, 267, 267, 276, 276, 284, 284, 294, 294, 324, 324, 337, 337]}}, "density_of_states": {"bin_width_cm-1": 20, "percent_of_modes": [0, 2, 18, 12, 4, 6, 8, 0, 0, 0, 0, 0, 0, 13, 20, 15, 2]}, "mean_frequency_cm-1": 185, "mean_frequency_by_element_cm-1": {"Al": 270, "Bi": 83, "Sb": 118}, "debye_temperature_of_the_mean_frequency_K": 355, "widest_gap_cm-1": 129, "branch_groups": [{"branches": 12, "range_cm-1": [0, 137], "kinetic_energy_percent": {"Bi": 46, "Sb": 43, "Al": 11}}, {"branches": 12, "range_cm-1": [266, 337], "kinetic_energy_percent": {"Al": 89}}], "zero_point_energy_meV_per_atom": 34.4, "vibrational_free_energy_meV_per_atom": {"50 K": 33, "100 K": 28, "200 K": 7, "298 K": -25, "600 K": -163, "1000 K": -406}, "vibrational_entropy_J_per_K_mol_atoms": {"50 K": 6.1, "100 K": 13.9, "200 K": 26.3, "298 K": 35.1, "600 K": 51.7, "1000 K": 64.3}, "isochoric_heat_capacity_J_per_K_mol_atoms": {"50 K": 8.6, "100 K": 14.5, "200 K": 20.8, "298 K": 22.9, "600 K": 24.4, "1000 K": 24.7}, "isochoric_specific_heat_at_298_K_J_per_g_K": 0.238, "mean_on_site_force_constant_N_per_m": {"Al": 124, "Bi": 132, "Sb": 142}, "rms_displacement_along_one_axis_at_298_K_Å": {"Al": 0.113, "Bi": 0.107, "Sb": 0.103}, "rms_displacement_along_one_axis_at_0_K_Å": {"Al": 0.055, "Bi": 0.036, "Sb": 0.04}, "rms_displacement_by_axis_at_298_K_Å": {"Al": {"c": 0.112, "perpendicular to c": 0.113}, "Bi": {"c": 0.106, "perpendicular to c": 0.107}, "Sb": {"c": 0.102, "perpendicular to c": 0.104}}}, "ground_state": {"method": "r²SCAN+rVV10", "program": "dft", "energy_above_hull_meV_per_atom": 14, "magnetic_order": "none"}, "notes_on_the_results": {"notes": ["The optical frequencies at Γ are without the shift of the longitudinal modes, which takes none above the highest.", "The zone's boundary is listed only where a wave doubles the cell. The softest mode there has 71% of its kinetic energy on Bi, 17% on Sb and 12% on Al. Bi moves furthest."]}, "run_times": {"this_property": ["r²SCAN+rVV10 single point (8 atoms, 128 k-points): 15 s on 4 vCPUs (AMD EPYC).", "r²SCAN+rVV10 single point, 30 runs: from 8 s (8 atoms, 128 k-points) to 31 s (16 atoms, 64 k-points) on 16 vCPUs, summing to 8.2 min.", "r²SCAN DFPT permittivity and Born charges with their ground state (8 atoms, 5×5×5 k-mesh, 9×9×9 k-mesh for the density and further k-points of its own for the field's response): 66 s on 16 vCPUs (AMD EPYC).", "phonopy, phonon spectrum and thermal properties from given force constants (8 atoms): 2 s on 4 vCPUs (AMD EPYC).", "phonopy, phonon density of states from given force constants (8 atoms): 1 s on 4 vCPUs (AMD EPYC).", "phonopy, phonon dispersion from given force constants (8 atoms): 1 s on 4 vCPUs (AMD EPYC).", "Together these used 2.5 vCPU-hours."]}}